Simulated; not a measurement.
{"formula": "Ni3TeO6", "space_group": "R3", "property": "a U for most anions' p and metals' d shells, and the gap", "method": {"name": "ACBN0, starting from the crystal as relaxed in r²SCAN+U (U = 2.4 eV on Ni)", "program": "Octopus 16.4; Quantum ESPRESSO 7.5", "run_in": "PBEsol+U by ACBN0", "as_run": ["Octopus calculated a U, less its J, for each shell below, from its own orbitals and occupations by ACBN0, self-consistently in PBEsol, starting from the ground state's magnetic order, without spin–orbit coupling and with no atom moved."], "by_quantity": ["band gap: PBEsol with ACBN0's U's"], "in_general": "ACBN0 gives most anions' p shells and most metals' filled or filling d shells a U, from their Hartree–Fock energy, self-consistently in PBEsol without spin–orbit coupling. Its orbitals aren't orthogonalised, which can change gaps by 1 eV. A magnet starts from its ground state's order, and its orbitals' states aren't searched. On 67 crystals, four magnetic, our tests missed measured gaps by 0.5 eV on average, and by up to 2.4. Octopus calculates the U's and the bands, and Quantum ESPRESSO checks the gap with the same U's. Our own scripts read the gaps from them."}, "notes": ["Octopus calculated a U, less its J, for each shell below, from its own orbitals and occupations by ACBN0, self-consistently in PBEsol, starting from the ground state's magnetic order, without spin–orbit coupling and with no atom moved.", "The band edges were sought on the k-mesh, and at the ground state's own edges and nearest valleys."], "structure": {"cell": {"a": 5.117, "c": 13.805}, "sites": [["Ni", "3a", 0, 0, 0], ["Ni", "3a", 0, 0, 0.2026], ["Ni", "3a", 0, 0, 0.4933], ["Te", "3a", 0, 0, 0.694], ["O", "9b", 0.0309, 0.6916, 0.7641], ["O", "9b", 0.0406, 0.3706, 0.2694]], "relaxed_in": "r²SCAN+U (U = 2.4 eV on Ni)", "starting_structure": "a measured one from the Crystallography Open Database"}, "values": {"band_gap_by_ACBN0_in_eV": 2.39, "mean_U_of_the_most_electronegative_anion's_p_shell_by_ACBN0_in_eV": 4.5}, "notes_on_the_results": {"notes": ["Hubbard U: Ni1 3d 3.97, Ni2 3d 3.98, Ni3 3d 4.02, O1 2p 4.69, O2 2p 4.27 and Te 5p 0.61 eV. No other shell gets one. A state counts towards a U by its share on that shell, so the U is smaller, often by half, where the shell's band mixes with another.", "Band gap: those U's give 2.39 eV (Quantum ESPRESSO, which checks it, gives 2.39 eV). In plain PBEsol, on the same structure, the gap is 0.93 eV.", "Moments in those shells, with the ground state's in atomic spheres after them: Ni1 3d 1.57 (1.68), Ni2 3d 1.62 (1.70) and Ni3 3d 1.59 (1.69) μB."]}, "run_times": {"this_calculation": ["Octopus, PBEsol ACBN0 self-consistent DFT+U ground state with a second run without U (20 atoms, 32 k-points, 30×58×30 real-space grid, spin-polarised): 93 min on 32 vCPUs (Intel Xeon)."]}}